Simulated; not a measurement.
{"formula": "La5MgRe3O16", "space_group": "P-1", "property": "surface energy and band edges", "of": {"face": "(0 0 1)", "terminations": ["half a plane of O, with La2O at 0.15 Å beneath it as cut", "half a plane of O, with O at 1.51 Å and MgReO2 at 1.87 Å beneath it as cut"]}, "method": {"name": "r²SCAN on a slab", "program": "dft"}, "notes": ["The cut leaves half of one plane on each side, and a face that ends in a whole plane can have very different values.", "The cut breaks 26.7 La–O (2.45 to 3.16 Å), 3.1 Mg–O (2.08 Å) and 1.6 Re–O (1.92 Å) bonds per nm², besides 1.6 La–O (3.22 Å) contacts, for the two new faces together.", "The slab's two sides differ, so its energy and stress are their means, and any pair of numbers is in the order of the terminations.", "The slab is bare and stoichiometric. A learned potential (PET-OMat) chose its cut.", "The values leave out spin–orbit coupling.", "The remaining notes are on the crystal's structure and ground state.", "The magnetic orders were compared without spin–orbit coupling, which is strong on Re, and can change which is lowest.", "r²SCAN can choose the wrong magnetic order, or give one to a crystal that really has none."], "caution": "Some of these results are doubtful; see the notes after them.", "structure": {"cell": {"a": 5.637, "b": 5.638, "c": 10.17, "alpha": 93.47, "beta": 93.28, "gamma": 90.87}, "sites": [["La", "1a", 0, 0, 0], ["La", "2i", 0.0325, 0.5066, 0.7036], ["La", "2i", 0.4857, 0.9738, 0.3036], ["Mg", "1h", 0.5, 0.5, 0.5], ["Re", "1b", 0, 0, 0.5], ["Re", "2i", 0.4447, 0.4439, 0.105], ["O", "2i", 0.0726, 0.0742, 0.6847], ["O", "2i", 0.1917, 0.28, 0.4639], ["O", "2i", 0.2249, 0.2207, 0.1749], ["O", "2i", 0.2289, 0.6956, 0.1341], ["O", "2i", 0.2961, 0.8002, 0.499], ["O", "2i", 0.2975, 0.7647, 0.8655], ["O", "2i", 0.3099, 0.3051, 0.935], ["O", "2i", 0.4581, 0.4577, 0.6987]], "relaxed_in": "r²SCAN", "starting_structure": "a measured one from the Crystallography Open Database", "slab": {"atoms": 150, "thickness_A": 30.4, "surface_cell": {"a": 7.91, "b": 8.03, "gamma": 90.0}}}, "values": {"mean_surface_energy_J_per_m2": null, "ionisation_energy_eV": null, "electron_affinity_eV": null}, "ground_state": {"method": "r²SCAN", "program": "dft", "energy_above_hull_meV_per_atom": 9, "magnetic_order": "antiferromagnetic"}, "notes_on_the_results": {"notes": ["Those differ slightly, which adds to the error of any difference between the runs, and can by itself fail a check.", "As cut, the slab has an electric field inside, from a polar cut or from charge that passes between its sides, and it wasn't relaxed. Another termination of this face needn't have one. Such a field tilts a slab's levels, and makes its energy depend on its thickness. So its figures are unreliable, and none is given as a value.", "The remaining notes are on the crystal's structure and ground state.", "Without a U, the gap in r²SCAN of a compound with moments on an open d shell can be several times too narrow."], "on_the_method": {"known_error": "None applies, since it gives no value."}}, "run_times": {"this_property": ["The learned potential PET-OMat, first guess at the structure, which DFT may not use (50 atoms): 9 s on 4 vCPUs (AMD EPYC).", "The learned potential PET-OMat, screening and relaxations of candidate slabs, 6 runs: from 11 s (at most 96 atoms) to 36 min (at most 200 atoms, 13 faces) on 16 vCPUs, summing to 60 min.", "r²SCAN relaxation in a fixed cell, 5 runs (spin-polarised, cell with vacuum): from 7.4 min (100 atoms, 4 k-points, 16 steps) to 19 min (100 atoms, 16 k-points, 6 steps) on 16 vCPUs, summing to 66 min.", "r²SCAN relaxation in a fixed cell, 2 runs (spin-polarised, cell with vacuum): 16 min (300 atoms, 3 k-points, 9 steps) and 68 min (150 atoms, 16 k-points, 19 steps) on 32 vCPUs (Intel Xeon).", "r²SCAN single point, 15 runs (spin-polarised): from 72 s (50 atoms, 54 k-points) to 38 min (150 atoms, 16 k-points, cell with vacuum) on 16 vCPUs, summing to 3.0 h.", "r²SCAN single point, 5 runs (spin-polarised, cell with vacuum): from 19 min (300 atoms, 8 k-points) to 74 min (150 atoms, 49 k-points) on 32 vCPUs (Intel Xeon), summing to 3.3 h.", "r²SCAN single point with band energies, 2 runs (spin-polarised, cell with vacuum): 26 min (300 atoms, 8 k-points, bands at 11 k-points) and 27 min (150 atoms, 25 k-points, bands at 14 k-points) on 32 vCPUs (Intel Xeon).", "r²SCAN single point with band energies, 3 runs (spin-polarised): from 34 s (50 atoms, 12 k-points, bands at 1 k-point) to 15 min (150 atoms, 16 k-points, bands at 20 k-points, cell with vacuum) on 16 vCPUs (Intel Xeon), summing to 18 min.", "r²SCAN single point, with its SCF unconverged (150 atoms, 49 k-points, spin-polarised, cell with vacuum): 6.8 h on 32 vCPUs (Intel Xeon).", "r²SCAN single point, out of memory (150 atoms, 49 k-points, spin-polarised, cell with vacuum): 6 s on 32 vCPUs (Intel Xeon).", "r²SCAN single point (150 atoms, 49 k-points, spin-polarised, cell with vacuum): 5.6 h on 32 vCPUs (Intel Xeon).", "HSE06 single point with band energies (50 atoms, 12 k-points, bands at 1 k-point, spin-polarised): 4.2 min on 32 vCPUs (Intel Xeon).", "HSE06 single point (100 atoms, 4 k-points, spin-polarised, cell with vacuum): 30 min on 16 vCPUs (Intel Xeon).", "HSE06 single point (100 atoms, 6 k-points, spin-polarised, cell with vacuum): 21 min on 32 vCPUs (Intel Xeon).", "Together these used 682 vCPU-hours.", "These runs were for 6 cuts of its faces together."]}}